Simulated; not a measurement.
{"material": "amorphous SiO₂/largely crystalline HfO₂ with an oxide layer of 75% Pr and 25% Sc", "family": "dipole layers between amorphous silica and largely crystalline hafnia", "design": {"dopant": "Pr", "codopant": "Sc", "share": 25}, "added_cations_1e14_per_cm2": {"Pr": 5.44, "Sc": 1.81}, "method": "Learned potentials made this structure. NEP89 quenched the two films, and PET-MAD relaxed them, and then, with every mass set to 25 u, melted the middle of the stack at 5000 K, held it at 3200 K for 4.5 ps, cooled it to 1400 K in 9 ps and then to 100 K, and relaxed it. r²SCAN in our DFT code at 500 eV (PAW, Γ point, dipole correction) then relaxed it for up to 12 steps, towards 0.12 eV/Å. Atoms tagged 0 stayed where the potentials put them, and those tagged 2 moved as one body. The undoped stacks' and crystalline oxides' values were calculated beforehand in our DFT code, with the same PAW files. A threshold shift is the vacuum step of a blank, which is the same stack with a layer of HfO₂, less this stack's. The learned potential is poor for open 4f shells, so it melted La in place of Pr, and only the DFT relaxation tells the two apart. There Pr is trivalent, with its 4f electrons held in the core, so their levels are left out of the gap.", "check_against_measurements": "This method missed its check: for six elements, differences between mean shifts were 0.32 V off, where 0.25 was allowed and predicting no change gives 0.44. That supports a large change's direction, and not its size. The other quantities are unchecked. No measured shift was compared for Pr. Measured with Sc alone, in other stacks: −0.05 V for a whole film of its oxide, with fixed charge taken out (Adachi et al., ECS Transactions 11(4), 157, 2007).", "limits": "There is no silicon channel, gate metal or fixed charge, and the layer was put at the interface by hand. The potentials have no explicit long-range electrostatics. PET-MAD's energies favour large dipoles more than r²SCAN's do, so it probably exaggerates differences between layers. The slab's free faces can set its gap. The melt's height is fixed by an assumed volume for each oxide, which the added thickness mostly repeats.", "note": "This is one small glass. Its step scatters from glass to glass by 0.6 to 1.2 V, depending on the layer, so only the mean of many is a prediction. A state's shares are as our DFT code divides it among the atoms, and another division would give other shares.", "caution": "Some of these results are doubtful; see the notes after them.", "zero_of_the_shifts": "The blank only adds HfO₂ to HfO₂, which should shift nothing, yet its vacuum step lies 0.26 ± 0.05 V from that of the stack with no layer, for an unknown cause. So the zero of these shifts is unsure by about that much, and those from the blank were mostly more negative than the measured ones.", "threshold_shift_of_all_cells_V": {"mean": -0.651, "standard_error": 0.072, "cells": 128, "mean_from_the_stack_with_no_layer": -0.387}, "r2SCAN": {"vacuum_step_hafnia_less_silica_eV": -0.768, "slab_gap_eV": 4.073, "highest_filled_state_shares": {"O": 0.94, "Si": 0.01, "Hf": 0.02, "Pr": 0.01, "Sc": 0.02}, "lowest_empty_state_shares": {"O": 0.39, "Si": 0.0, "Hf": 0.6, "Pr": 0.0, "Sc": 0.0}, "threshold_shift_V": -1.054, "largest_force_left_eV_per_angstrom": 0.315, "dopants": {"Pr": {"effective_coordination_number": 5.19, "oxygen_bond_angstrom": 2.415, "share_of_its_oxygens_on_Si": 0.7, "share_of_its_oxygens_on_Hf": 0.26}, "Sc": {"effective_coordination_number": 4.07, "oxygen_bond_angstrom": 2.028, "share_of_its_oxygens_on_Si": 0.3, "share_of_its_oxygens_on_Hf": 0.6}}, "Si_O_Si_bridges": 40, "oxygens_on_one_Si": 16, "O_O_bonds": 0}, "structure_from_the_learned_potentials": {"cell_angstrom": [10.5, 10.5, 29.0], "elements": "O O Si O O O O O O Si Si Si Si O O Si O Si O O O Si Si O O Si O O Si O O O O Si O Si Si O O Si O O O O O O O O Si O O O Si O O O O Si Si Si Si O Si Si O O O O O Si O O Hf O O Hf O Hf Hf O O O Hf Hf O O Hf O Hf O Hf O O O Hf O Hf O O O O O Hf O O O O O O O O O O O O O O O O Hf O O Hf Hf O O O Hf O O Hf Hf O O O Hf O O Hf Hf O Hf Hf Hf Pr O O Pr O O O Pr Sc O O Pr O O Pr Sc Pr O O O", "tags": "11001001010010001110111011101010100111100110100101100101011000010011101021212121212121112222221211111221222211121111211111121122221122221221212211111111111111111111", "positions_angstrom": [[8.768, 6.063, 14.385], [4.326, 8.57, 9.885], [0.344, 5.976, 6.182], [9.718, 9.804, 5.37], [7.384, 4.742, 16.313], [4.152, 6.838, 7.869], [7.251, 0.693, 5.255], [9.957, 6.666, 10.741], [0.529, 8.757, 7.489], [3.819, 1.464, 11.353], [0.458, 9.596, 8.861], [3.5, 6.407, 6.442], [5.137, 8.758, 15.716], [6.832, 5.11, 6.732], [0.654, 3.058, 7.913], [5.507, 4.121, 6.6], [7.058, 0.044, 9.7], [9.519, 8.281, 11.133], [7.923, 5.749, 9.074], [6.113, 8.684, 7.874], [0.88, 2.375, 10.599], [5.394, 3.47, 9.702], [8.365, 6.258, 10.522], [4.323, 5.068, 5.985], [10.054, 1.18, 15.843], [0.02, 2.385, 14.88], [5.546, 4.876, 10.516], [5.189, 3.599, 8.108], [0.179, 2.058, 9.186], [5.562, 2.706, 5.728], [7.876, 5.226, 11.632], [8.28, 10.356, 7.458], [10.162, 8.498, 12.573], [6.818, 10.139, 8.141], [4.544, 0.043, 5.338], [1.201, 2.641, 12.191], [6.267, 5.041, 11.981], [7.896, 7.807, 10.977], [9.732, 9.309, 9.901], [5.759, 1.071, 5.892], [3.595, 9.379, 7.489], [3.181, 0.399, 10.303], [4.151, 2.732, 10.416], [9.48, 6.137, 7.111], [2.644, 1.871, 12.425], [8.721, 3.647, 7.462], [3.735, 7.748, 5.48], [2.97, 8.905, 12.062], [0.486, 8.895, 5.855], [9.108, 1.883, 9.508], [4.381, 9.213, 14.362], [1.92, 6.02, 6.659], [4.563, 8.34, 8.293], [1.177, 4.211, 12.461], [1.916, 9.595, 5.41], [6.741, 2.646, 9.91], [0.292, 7.362, 5.285], [2.97, 9.32, 10.526], [7.75, 1.454, 10.313], [8.717, 0.44, 5.986], [3.476, 9.358, 5.86], [0.119, 4.393, 5.703], [10.071, 3.192, 6.697], [8.821, 4.862, 15.482], [9.642, 1.796, 5.985], [0.574, 0.648, 8.485], [1.674, 8.91, 9.699], [0.26, 1.844, 13.306], [5.645, 6.329, 12.741], [8.234, 5.179, 7.599], [2.846, 0.406, 16.085], [5.866, 0.78, 7.488], [6.712, 5.825, 22.219], [6.574, 8.643, 19.343], [4.963, 6.939, 21.928], [3.056, 10.194, 18.009], [6.71, 4.452, 23.691], [4.816, 2.127, 19.534], [1.464, 3.162, 23.319], [6.704, 0.935, 20.088], [3.214, 4.452, 23.69], [1.335, 0.906, 18.212], [8.463, 8.412, 23.315], [6.878, 10.282, 18.174], [1.466, 9.667, 21.732], [1.458, 8.862, 17.797], [7.01, 5.077, 18.393], [3.966, 8.506, 16.862], [3.212, 5.825, 22.216], [3.212, 9.702, 23.691], [10.213, 0.579, 22.215], [10.213, 4.455, 23.692], [3.213, 2.011, 23.745], [6.713, 7.261, 23.744], [1.442, 7.842, 19.703], [1.464, 4.416, 21.735], [10.302, 5.233, 18.343], [8.44, 1.096, 18.133], [7.182, 9.606, 13.622], [4.786, 2.825, 14.992], [6.446, 3.36, 19.287], [8.461, 4.417, 21.736], [8.463, 3.161, 23.318], [10.239, 8.876, 19.706], [10.213, 2.013, 23.743], [3.212, 7.261, 23.741], [4.963, 1.69, 21.928], [10.213, 7.264, 23.743], [6.822, 6.233, 20.14], [1.57, 6.382, 18.226], [3.996, 3.024, 17.779], [8.461, 9.666, 21.731], [10.246, 6.354, 20.096], [10.177, 1.649, 20.233], [10.458, 9.157, 15.632], [5.095, 5.886, 18.319], [8.462, 6.941, 21.927], [5.983, 7.389, 15.49], [3.285, 3.353, 20.074], [8.316, 2.253, 19.738], [3.253, 6.146, 20.128], [1.881, 7.353, 14.583], [10.286, 10.249, 17.283], [6.712, 0.576, 22.218], [8.828, 3.958, 18.793], [3.142, 0.813, 20.02], [10.212, 9.705, 23.684], [1.464, 8.412, 23.315], [4.962, 9.663, 21.734], [1.464, 1.693, 21.928], [8.544, 7.829, 19.632], [1.564, 2.188, 19.756], [4.964, 4.414, 21.733], [6.714, 2.011, 23.744], [6.713, 9.702, 23.69], [4.963, 8.409, 23.317], [3.38, 8.625, 19.498], [8.462, 1.692, 21.927], [3.212, 0.576, 22.219], [3.151, 4.794, 18.477], [1.462, 6.941, 21.926], [4.957, 7.342, 19.761], [10.212, 5.827, 22.219], [4.964, 3.16, 23.317], [0.423, 6.137, 13.244], [9.216, 3.434, 14.77], [10.123, 5.261, 16.375], [5.243, 5.103, 14.955], [4.956, 0.554, 18.203], [3.248, 5.39, 16.464], [8.574, 9.097, 17.713], [5.6, 8.73, 12.328], [3.187, 2.398, 15.981], [8.516, 6.485, 18.167], [6.283, 9.818, 16.278], [1.937, 9.674, 14.105], [1.244, 3.82, 18.571], [5.023, 0.772, 12.16], [8.284, 8.38, 15.127], [2.355, 7.192, 16.472], [6.604, 1.558, 13.699], [6.177, 3.829, 13.018], [1.41, 3.047, 15.328], [7.92, 1.343, 11.877]]}, "structure_after_r2SCAN": {"cell_angstrom": [10.5, 10.5, 29.0], "elements": "O O Si O O O O O O Si Si Si Si O O Si O Si O O O Si Si O O Si O O Si O O O O Si O Si Si O O Si O O O O O O O O Si O O O Si O O O O Si Si Si Si O Si Si O O O O O Si O O Hf O O Hf O Hf Hf O O O Hf Hf O O Hf O Hf O Hf O O O Hf O Hf O O O O O Hf O O O O O O O O O O O O O O O O Hf O O Hf Hf O O O Hf O O Hf Hf O O O Hf O O Hf Hf O Hf Hf Hf Pr O O Pr O O O Pr Sc O O Pr O O Pr Sc Pr O O O", "tags": "11001001010010001110111011101010100111100110100101100101011000010011101021212121212121112222221211111221222211121111211111121122221122221221212211111111111111111111", "positions_angstrom": [[8.799, 6.132, 14.094], [4.313, 8.546, 9.892], [0.344, 5.976, 6.182], [9.718, 9.804, 5.37], [7.529, 4.734, 16.027], [4.152, 6.838, 7.869], [7.251, 0.693, 5.255], [9.913, 6.782, 10.694], [0.529, 8.757, 7.489], [3.884, 1.41, 11.322], [0.458, 9.596, 8.861], [3.5, 6.407, 6.442], [5.392, 8.606, 15.785], [6.832, 5.11, 6.732], [0.654, 3.058, 7.913], [5.507, 4.121, 6.6], [7.069, 0.064, 9.684], [9.399, 8.379, 11.112], [7.896, 5.806, 9.035], [6.113, 8.684, 7.874], [0.973, 2.347, 10.541], [5.44, 3.461, 9.689], [8.336, 6.323, 10.473], [4.323, 5.068, 5.985], [10.196, 1.332, 15.712], [0.15, 2.475, 14.7], [5.567, 4.878, 10.48], [5.189, 3.599, 8.108], [0.204, 2.058, 9.169], [5.562, 2.706, 5.728], [7.921, 5.243, 11.555], [8.28, 10.356, 7.458], [10.016, 8.598, 12.557], [6.818, 10.139, 8.141], [4.544, 0.043, 5.338], [1.307, 2.652, 12.108], [6.334, 4.996, 11.922], [7.803, 7.847, 10.922], [9.697, 9.366, 9.873], [5.759, 1.071, 5.892], [3.595, 9.379, 7.489], [3.215, 0.396, 10.241], [4.237, 2.695, 10.43], [9.48, 6.137, 7.111], [2.723, 1.842, 12.395], [8.721, 3.647, 7.462], [3.735, 7.748, 5.48], [2.964, 8.975, 12.055], [0.486, 8.895, 5.855], [9.141, 1.907, 9.477], [4.272, 8.573, 14.593], [1.92, 6.02, 6.659], [4.563, 8.34, 8.293], [1.29, 4.218, 12.351], [1.916, 9.595, 5.41], [6.802, 2.668, 9.888], [0.292, 7.362, 5.285], [2.968, 9.334, 10.505], [7.798, 1.459, 10.289], [8.717, 0.44, 5.986], [3.476, 9.358, 5.86], [0.119, 4.393, 5.703], [10.071, 3.192, 6.697], [8.919, 4.913, 15.163], [9.642, 1.796, 5.985], [0.574, 0.648, 8.485], [1.655, 8.901, 9.716], [0.368, 1.796, 13.179], [5.689, 6.256, 12.727], [8.234, 5.179, 7.599], [3.027, 0.369, 15.775], [5.866, 0.78, 7.488], [6.847, 6.214, 21.817], [6.698, 8.947, 19.069], [5.099, 7.327, 21.526], [3.243, 10.39, 17.826], [6.846, 4.841, 23.289], [4.958, 2.447, 19.16], [1.6, 3.55, 22.917], [6.814, 1.229, 19.704], [3.349, 4.841, 23.288], [1.546, 1.11, 17.876], [8.599, 8.8, 22.913], [6.969, 10.536, 17.865], [1.601, 10.056, 21.33], [1.73, 9.051, 17.413], [7.178, 5.319, 18.054], [4.458, 8.494, 17.166], [3.347, 6.214, 21.814], [3.348, 10.091, 23.289], [10.348, 0.967, 21.813], [10.348, 4.844, 23.29], [3.349, 2.4, 23.344], [6.849, 7.65, 23.342], [1.594, 8.04, 19.295], [1.6, 4.805, 21.333], [10.457, 5.487, 17.932], [8.552, 1.301, 17.784], [7.096, 9.537, 13.494], [4.961, 2.736, 14.831], [6.62, 3.618, 18.942], [8.597, 4.805, 21.334], [8.599, 3.55, 22.916], [10.403, 9.172, 19.167], [10.349, 2.402, 23.341], [3.348, 7.65, 23.339], [5.099, 2.079, 21.526], [10.349, 7.653, 23.341], [6.972, 6.563, 19.699], [1.723, 6.604, 17.764], [4.095, 3.264, 17.416], [8.597, 10.055, 21.329], [10.387, 6.656, 19.684], [10.324, 1.86, 19.807], [10.505, 9.337, 15.464], [5.228, 5.953, 17.97], [8.598, 7.33, 21.525], [6.347, 7.31, 15.638], [3.417, 3.661, 19.707], [8.461, 2.506, 19.337], [3.352, 6.456, 19.686], [1.7, 7.52, 14.341], [10.416, 10.375, 17.13], [6.848, 0.964, 21.816], [9.002, 4.222, 18.466], [3.321, 1.133, 19.655], [10.348, 10.093, 23.282], [1.6, 8.8, 22.913], [5.098, 10.052, 21.332], [1.6, 2.082, 21.526], [8.664, 8.08, 19.198], [1.703, 2.458, 19.357], [5.099, 4.803, 21.331], [6.849, 2.4, 23.342], [6.849, 10.091, 23.288], [5.099, 8.798, 22.915], [3.427, 8.947, 19.384], [8.598, 2.081, 21.525], [3.348, 0.965, 21.817], [3.26, 5.041, 18.09], [1.598, 7.33, 21.524], [5.05, 7.632, 19.186], [10.348, 6.216, 21.817], [5.099, 3.549, 22.915], [0.445, 6.188, 13.041], [9.357, 3.501, 14.463], [10.249, 5.349, 15.982], [5.407, 5.053, 14.837], [5.082, 0.871, 17.803], [3.425, 5.62, 16.047], [8.619, 9.295, 17.41], [5.462, 8.603, 12.369], [3.322, 2.366, 15.729], [8.688, 6.724, 17.723], [6.375, 9.909, 15.999], [1.769, 9.881, 13.969], [1.36, 4.058, 18.192], [5.032, 0.654, 12.154], [8.423, 8.407, 14.932], [2.633, 7.445, 16.026], [6.655, 1.463, 13.628], [6.303, 3.765, 12.919], [1.568, 3.106, 15.092], [8.026, 1.323, 11.835]]}, "notes_on_the_results": {"known_limit": "Where our DFT code holds a lanthanide's 4f shell in the core, it uses pslibrary's PAW files with an added f projector. That projector was set by agreement with VASP, so a repeat in VASP isn't wholly independent. "}, "run_times": ["melt and quench of 2 cells with the learned potential PET-MAD, 64 runs (164 atoms): 2,229 to 6,141 s each on 4 vCPUs (AMD EPYC, Intel Xeon).", "r²SCAN relaxation in our DFT code, 128 runs (164 atoms): 141 to 1,591 s each on 16 vCPUs (AMD EPYC, Intel Xeon).", "HSE06 single point in our DFT code, 4 runs (164 atoms): 401 to 1,098 s each on 16 vCPUs (AMD EPYC, Intel Xeon)."]}